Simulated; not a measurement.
{"formula": "AgFe2Cl6", "space_group": "C2", "property": "band gap", "method": {"name": "HSE06, without phonons or spin–orbit coupling", "program": "dft", "known_error": "In our tests on 44 magnetic insulators of 3d metals, HSE06 missed the measured gap, mostly an edge of absorption, by 0.7 eV on average, and was usually too wide."}, "notes": ["The least direct gap is taken within one spin.", "Coordinates of k are in the reciprocal axes of the conventional cell.", "The remaining notes are on the crystal's structure and ground state.", "r²SCAN+U+rVV10 can choose the wrong magnetic order, or give one to a crystal that really has none.", "With a U, an order of the d orbitals can distort a crystal far more than it really does."], "caution": "The crystal's structure or ground state is in some doubt; see the notes after the results.", "values": {"band_gap_eV": 1.66, "gap_type": "between opposite spins", "valence_top_at": "Γ", "conduction_bottom_at": "zone-boundary point k = (0, 0, 0.5)", "least_direct_gap_eV": 1.99, "least_direct_gap_at": "zone-boundary point k = (1, 0, 0)", "sizes_of_the_largest_moments_within_atomic_spheres_μB": {"Fe": 3.9, "Cl": 0.17}}, "structure": {"cell": {"a": 12.6, "b": 11.299, "c": 6.466, "beta": 101.04}, "sites": [["Ag", "2a", 0, 0, 0], ["Ag", "2b", 0, 0.2089, 0.5], ["Fe", "4c", 0.1932, 0.5227, 0.5431], ["Fe", "4c", 0.2039, 0.7031, 0.0371], ["Cl", "4c", 0.1133, 0.1898, 0.88], ["Cl", "4c", 0.1202, 0.8503, 0.8424], ["Cl", "4c", 0.1289, 0.023, 0.3899], ["Cl", "4c", 0.1296, 0.3669, 0.3615], ["Cl", "4c", 0.1326, 0.6844, 0.3548], ["Cl", "4c", 0.1341, 0.5258, 0.8502]], "relaxed_in": "r²SCAN+U+rVV10 (U = 2.5 eV on Fe)", "starting_structure": "a calculated one from the Open Quantum Materials Database"}, "ground_state": {"method": "r²SCAN+U+rVV10", "program": "dft", "energy_above_hull_meV_per_atom": 69, "band_gap_eV": 1.02, "magnetic_order": "ferrimagnetic", "kind_of_order_is_decided_in_this_method": false}, "notes_on_the_results": {"notes": ["The valence top is in the majority spin, and the conduction bottom in the other.", "The remaining notes are on the crystal's structure and ground state.", "The crystal's relaxation began in space group C2/c with 18 atoms in the primitive cell, and didn't keep that symmetry.", "The magnetic order is undecided, since the lowest states are too close to rank with confidence.", "The gap depends on the order: in r²SCAN+U+rVV10 and on the same k-points, another state, with opposed spins and no net moment, has a gap that is 0.08 eV wider."]}, "run_times": {"this_property": ["HSE06 single point with band energies (18 atoms, 24 k-points, bands at 5 k-points, spin-polarised): 2.4 min on 16 vCPUs (AMD EPYC)."]}}